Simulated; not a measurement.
{"formula": "Rb4Pb9", "space_group": "P2_1/m", "property": "effective masses", "method": {"name": "r²SCAN without spin–orbit coupling or phonons, as the bare bands' conductivity masses, averaged over each edge's carriers at 300 K", "program": "The DFT code and BoltzTraP2 26.3.1", "known_error": "In our tests against HSE06 with spin–orbit coupling, r²SCAN's mean masses were 8% off for the electrons of 12 semiconductors and 13% off for the holes of nine, which were mostly too light."}, "notes": ["A carrier's mass is the harmonic mean over directions.", "The distance to the next band is the least at one k-point, among the states within 0.1 eV of the edge.", "Spin–orbit coupling on its heavy atoms can change the masses markedly.", "Coordinates of k are in the reciprocal axes of the conventional cell.", "The remaining notes are on the crystal's structure and ground state.", "Without spin–orbit coupling, the gap in r²SCAN of a compound of Pb, Bi or Po can be far wider than the real one, as it is in PbTe and Bi₂Te₃."], "caution": "The crystal's structure or ground state is in some doubt; see the notes after the results.", "structure": {"cell": {"a": 9.954, "b": 13.725, "c": 16.587, "beta": 102.84}, "sites": [["Rb", "2e", 0.1279, 0.25, 0.2049], ["Rb", "2e", 0.2619, 0.25, 0.5666], ["Rb", "4f", 0.0509, -0.0018, 0.3661], ["Rb", "4f", 0.3244, 0.5992, 0.9059], ["Rb", "4f", 0.378, 0.5735, 0.2159], ["Pb", "2e", 0.4392, 0.25, 0.9243], ["Pb", "2e", 0.5164, 0.25, 0.2505], ["Pb", "2e", 0.8326, 0.25, 0.3144], ["Pb", "2e", 0.8612, 0.25, 0.5048], ["Pb", "2e", 0.9526, 0.25, 0.9713], ["Pb", "2e", 0.948, 0.25, 0.7599], ["Pb", "4f", 0.0101, 0.065, 0.8773], ["Pb", "4f", 0.237, 0.1369, 0.7848], ["Pb", "4f", 0.2498, 0.136, 0.0211], ["Pb", "4f", 0.3076, 0.5702, 0.6209], ["Pb", "4f", 0.3923, 0.1333, 0.3799], ["Pb", "4f", 0.3883, 0.6345, 0.4545]], "relaxed_in": "r²SCAN", "starting_structure": "a measured one from the Crystallography Open Database"}, "values": {"electron_mass_mₑ": 0.91, "electron_masses_by_direction_mₑ": {"along b": 0.7, "at 24° from [10−1]": 0.94, "at 5° from [101]": 1.3}, "electron_density_of_states_mass_mₑ": 1.6, "effective_density_of_conduction_states_at_300_K_per_cm3": 5e+19, "conduction_bottom_at": "near k = (0.26, 0, 0.11)", "distance_to_the_next_conduction_band_eV": 0.0, "hole_mass_mₑ": 0.52, "hole_masses_by_direction_mₑ": {"along b": 0.31, "at 19° from the normal to the ab plane": 0.4, "at 19° from a": 11}, "hole_density_of_states_mass_mₑ": 0.88, "effective_density_of_valence_states_at_300_K_per_cm3": 2.1e+19, "valence_top_at": "zone-boundary point k = (0.5, 0, −0.5)", "distance_to_the_next_valence_band_eV": 0.24}, "ground_state": {"method": "r²SCAN", "program": "dft", "energy_above_hull_meV_per_atom": 0, "magnetic_order": "none"}, "notes_on_the_results": {"notes": ["The remaining notes are on the crystal's structure and ground state.", "Its volume ends 6% larger than in the measured structure from which it began, which is beyond the usual error.", "The ground state's band edges weren't searched for again with spin–orbit coupling, so its gap with that may be too wide."]}, "run_times": {"this_property": ["r²SCAN single point with band energies, 7 runs (52 atoms, 12 k-points): from 15 s (bands at 1 k-point) to 21 min (bands at 320 k-points) on 16 vCPUs, summing to 58 min.", "BoltzTraP2, band interpolation and Boltzmann transport (52 atoms, 12 bands, 575 irreducible k-points): 5 s on 4 vCPUs (AMD EPYC).", "Together these used 16 vCPU-hours."]}}